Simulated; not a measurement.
{"formula": "BaPdCl4", "space_group": "Pbcn", "property": "effective masses", "method": {"name": "r²SCAN+rVV10 without spin–orbit coupling or phonons, as the bare bands' conductivity masses, averaged over each edge's carriers at 300 K", "program": "The DFT code and BoltzTraP2 26.3.1"}, "notes": ["A carrier's mass is the harmonic mean over directions.", "The distance to the next band is the least at one k-point, among the states within 0.1 eV of the edge.", "The remaining notes are on the crystal's structure and ground state.", "In our tests on compounds of Rh, Ir, Pd, Pt or Au with oxygen or a halogen, the gap in r²SCAN+rVV10 was typically 30 to 50% narrower than HSE06's, which may itself be too wide."], "caution": "Some of these results are doubtful; see the notes after them.", "structure": {"cell": {"a": 6.849, "b": 12.544, "c": 7.408}, "sites": [["Ba", "4c", 0, 0.352, 0.25], ["Pd", "4a", 0, 0, 0], ["Cl", "8d", 0.1094, 0.1734, 0.5318], ["Cl", "8d", 0.2057, 0.4361, 0.6085]], "relaxed_in": "r²SCAN+rVV10", "starting_structure": "a measured one from the Crystallography Open Database"}, "values": {"electron_mass_mₑ": 1.4, "electron_masses_by_direction_mₑ": {"along a": 0.9, "along b": 1.4, "along c": 3.6}, "electron_density_of_states_mass_mₑ": 1.5, "effective_density_of_conduction_states_at_300_K_per_cm3": 4.5e+19, "conduction_bottom_at": "Γ", "distance_to_the_next_conduction_band_eV": 0.16, "hole_mass_mₑ": 3.3, "hole_masses_by_direction_mₑ": {"along c": 1.2, "along b": 23, "along a": 24}, "hole_density_of_states_mass_mₑ": 5.0, "effective_density_of_valence_states_at_300_K_per_cm3": 2.8e+20, "valence_top_at": "Γ", "distance_to_the_next_valence_band_eV": 0.0}, "ground_state": {"method": "r²SCAN+rVV10", "program": "dft", "energy_above_hull_meV_per_atom": 16, "magnetic_order": "none"}, "notes_on_the_results": {"notes": ["The gap of these bands, 1.48 eV, is well under HSE06's with spin–orbit coupling, 2.87, so their edges may be other states than the real ones, or have other shapes."], "on_the_method": {"known_error": "We have no test on bands as narrow as its holes', whose masses depend strongly on the functional, and whose real carriers often hop as small polarons."}}, "run_times": {"this_property": ["r²SCAN+rVV10 single point with band energies, 6 runs (24 atoms, 18 k-points): from 13 s (bands at 24 k-points) to 77 s (bands at 320 k-points) on 16 vCPUs (AMD EPYC), summing to 4.8 min.", "BoltzTraP2, band interpolation and Boltzmann transport (24 atoms, 12 bands, 418 irreducible k-points): 12 s on 4 vCPUs (AMD EPYC).", "Together these used 78 vCPU-minutes."]}}